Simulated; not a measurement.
{"formula": "C9H10ClNO3", "space_group": "Cc", "property": "relaxed structure and formation energy", "method": {"name": "r²SCAN+rVV10", "program": "dft", "known_error": "On molecular and organic crystals with hydrogen in our tests, none with a Hubbard U, it put 14 formation energies 0.1 eV per atom below their measured enthalpies, and made volumes 5% too small, on average. Its competing phases and elements may have used any of our builds. Put on one zero, their energies agreed within 0.13 meV per atom in nine of ten, but about one magnetic run in fifty ended in another state."}, "notes": ["The hull is built from a list of measured and predicted phases of these elements, in the same method. Most of those were relaxed by a learned potential and then loosely by DFT, which in a few left the potential's cell as it was.", "The formation energy leaves out zero-point energy, which matters with so much hydrogen, and in our tests those of compounds rich in N–H bonds lay 0.06 to 0.19 eV per atom below their measured enthalpies.", "The cohesive energy is relative to free atoms, and not to free molecules.", "An organic compound can lie far above the hull and still keep, since its bonds change only over high barriers.", "The groups are judged by their atoms' distances, and leave out bonds to metals.", "A label such as C1 counts that element's sites, in the structure's order.", "The formation energy is relative to graphite, H₂ molecules, O₂ molecules, N₂ molecules and Cl₂ molecules.", "Our list of phases has no other structure of this formula, so none was compared.", "In a crystal of molecules, the gap in r²SCAN+rVV10 was typically 35 to 45% narrower than by G₀W₀ in our tests."], "caution": "Some of these results are doubtful; see the notes after them.", "values": {"formation_energy_eV_per_atom": -0.349, "energy_above_hull_meV_per_atom": 227, "cohesive_energy_eV_per_atom": 4.82, "band_gap_eV": 4.16, "gap_is_direct": false, "least_direct_gap_eV": 4.24, "density_g_per_cm3": 1.62, "volume_Å3_per_atom": 9.23, "magnetic_order": "none", "covalent_groups_of_non_metals_per_formula_unit": {"C9H10ClNO3": 1}, "dimensions_of_bonding": 0, "is_polar": true, "nearest_neighbours_Å": {"H–O": 0.98, "H–N": 1.01, "C–H": 1.08, "C–O": 1.25, "C–C": 1.39, "C–Cl": 1.81}, "neighbours": {"C1": "1 O at 1.25 Å, 1 N at 1.32 Å (O–C–N 125°) and 1 C at 1.55 Å", "C2": "3 C (1 at 1.39, 1 at 1.40 and 1 at 1.50 Å)", "C3, C5, C6, C8 and C9": "1 H at 1.08 Å and 2 C at 1.39 to 1.40 Å (C–C–C 120°)", "C4": "2 O at 1.38 and 1.40 Å (113° apart) and 2 C at 1.55 Å", "C7": "1 H at 1.09 Å, 2 C at 1.50 and 1.55 Å (C–C–C 115°) and 1 Cl at 1.81 Å", "H1 and H7": "1 O at 0.98 to 0.99 Å, facing 1 O at 1.71 to 1.75 Å (O–H···O 169 to 177°)", "H2, H3, H6, H8, H9 and H10": "1 C at 1.08 to 1.09 Å", "H4": "1 N at 1.02 Å, facing 1 O at 2.30 Å (N–H···O 169°)", "H5": "1 N at 1.01 Å, facing 1 O at 2.63 Å (N–H···O 116°), with 1 O to the side at 2.13 Å (N–H···O 104°)", "O1": "1 C at 1.25 Å", "O2 and O3": "1 H at 0.98 to 0.99 Å and 1 C at 1.38 to 1.40 Å", "N": "2 H at 1.01 and 1.02 Å (119° apart) and 1 C at 1.32 Å", "Cl": "1 C at 1.81 Å"}, "lowest_mixture_of_other_formulas": [{"formula": "H2O", "space_group": "R-3", "share_of_atoms": 0.375, "formation_energy_eV_per_atom": -1.067, "structure_is_from": "the Materials Project"}, {"formula": "C", "share_of_atoms": 0.375}, {"formula": "NH4Cl", "space_group": "P-43m", "share_of_atoms": 0.25, "formation_energy_eV_per_atom": -0.706, "structure_is_from": "the Materials Project"}], "energy_above_that_mixture_meV_per_atom": 227}, "measured": ["Measured at an unlisted temperature: a = 5.526 Å, b = 29.989 Å, c = 5.997 Å and β = 107.96° (Lah et al., Acta Crystallographica C, 2000; COD 2011323). The relaxed volume is 6.3% smaller. In the measured cell, the relaxed fractional coordinates put every atom but H within 0.15 Å of its measured place, and every H within 0.32 Å. A measured place of H is often rough, above all where it was found with X-rays, which hardly see H and put it too near the atom that it is bonded to.", "Measured: volume 9.85 Å³/atom (293 K, diffraction)."], "structure": {"cell": {"a": 5.436, "b": 29.472, "c": 5.846, "beta": 108.9}, "sites": [["C", "4a", 0, 0.0523, 0], ["C", "4a", 0.0461, 0.1485, 0.1723], ["C", "4a", 0.0446, 0.1712, 0.9628], ["C", "4a", 0.1334, 0.0638, 0.27], ["C", "4a", 0.1876, 0.305, 0.6909], ["C", "4a", 0.188, 0.2821, 0.4827], ["C", "4a", 0.2451, 0.1123, 0.2752], ["C", "4a", 0.3658, 0.3394, 0.7858], ["C", "4a", 0.3664, 0.2942, 0.3689], ["H", "4a", 0.0297, 0.0594, 0.561], ["H", "4a", 0.049, 0.2961, 0.7815], ["H", "4a", 0.0495, 0.2551, 0.4082], ["H", "4a", 0.1447, 0.4588, 0.25], ["H", "4a", 0.1486, 0.4502, 0.547], ["H", "4a", 0.1834, 0.1619, 0.8732], ["H", "4a", 0.2763, 0.0039, 0.367], ["H", "4a", 0.3868, 0.1113, 0.1792], ["H", "4a", 0.3667, 0.3565, 0.9499], ["H", "4a", 0.3652, 0.277, 0.2045], ["O", "4a", 0.1381, 0.0496, 0.8663], ["O", "4a", 0.3463, 0.0347, 0.368], ["O", "4a", 0.4473, 0.4402, 0.8838], ["N", "4a", 0.2463, 0.4537, 0.4274], ["Cl", "4a", 0.4301, 0.1262, 0.584]], "relaxed_in": "r²SCAN+rVV10", "before_relaxation": {"source": "a measured one from the Crystallography Open Database", "space_group": "Cc", "cell": {"a": 5.526, "b": 29.989, "c": 5.997, "beta": 107.96}, "sites": [["C", "4a", 0, 0.053, 0], ["C", "4a", 0.0627, 0.1473, 0.1662], ["C", "4a", 0.0645, 0.1684, 0.9606], ["C", "4a", 0.1369, 0.0638, 0.2602], ["C", "4a", 0.2183, 0.3051, 0.6804], ["C", "4a", 0.2231, 0.2844, 0.4783], ["C", "4a", 0.2512, 0.1108, 0.2674], ["C", "4a", 0.3868, 0.3391, 0.7744], ["C", "4a", 0.395, 0.2976, 0.3675], ["H", "4a", 0.0285, 0.0616, 0.5199], ["H", "4a", 0.1012, 0.2962, 0.7544], ["H", "4a", 0.1098, 0.2614, 0.4158], ["H", "4a", 0.1696, 0.4588, 0.2966], ["H", "4a", 0.1758, 0.4504, 0.5432], ["H", "4a", 0.1806, 0.1595, 0.8852], ["H", "4a", 0.2857, 0.0087, 0.3436], ["H", "4a", 0.3715, 0.1099, 0.176], ["H", "4a", 0.3824, 0.353, 0.9117], ["H", "4a", 0.3972, 0.2837, 0.2297], ["O", "4a", 0.1278, 0.0504, 0.864], ["O", "4a", 0.3406, 0.0342, 0.3485], ["O", "4a", 0.457, 0.4394, 0.8782], ["N", "4a", 0.2537, 0.4527, 0.4397], ["Cl", "4a", 0.4309, 0.1241, 0.565]]}}, "notes_on_the_results": {"notes": ["DFT reaches this structure both by itself and after a learned potential has taken the relaxation's first steps. No distortion of lower symmetry was looked for, except any that an order of spins or orbitals brings, so the crystal may be unstable against one.", "In a separate calculation of its elastic constants at 0 K, a strain lowered the structure's energy, so it came out mechanically unstable. These values are for it undistorted.", "Its volume ends 6% smaller than in the measured structure from which it began. The calculation leaves out thermal and zero-point expansion.", "The strongest bonds, judged by their lengths, form separate C₉H₁₀O₃NCl groups, and the shortest contact between those is H–O at 1.71 Å. Between atoms other than H it is O–O at 2.69 Å.", "No moments survive from a start with parallel spins.", "The band gap is indirect, from the zone-boundary point k = (0.5, 0.5, −0.5) to Γ. The least direct gap lies at a point near k = (0.43, 0.05, −0.43). Here k is in the reciprocal axes of the conventional cell."]}, "run_times": {"relaxation_and_ground_state": ["The learned potential PET-MAD, first guess at the structure, which DFT may not use (48 atoms): 40 s on 4 vCPUs (AMD EPYC).", "r²SCAN+rVV10 single point, 2 runs (48 atoms, 30 k-points, spin-polarised): 18 to 20 s each on 16 vCPUs (AMD EPYC).", "r²SCAN+rVV10 relaxation, 4 runs (48 atoms): from 17 s (15 k-points, 7 steps) to 37 s (30 k-points, 13 steps) on 16 vCPUs (AMD EPYC), summing to 98 s.", "r²SCAN+rVV10 single point with band energies, 4 runs (48 atoms, 30 k-points): from 10 s (bands at 7 k-points) to 25 s (bands at 25 k-points) on 16 vCPUs (AMD EPYC), summing to 71 s.", "Together these used 58 vCPU-minutes."]}}